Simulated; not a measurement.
{"formula": "BaCdP4O12", "space_group": "P2_1/c", "property": "Bader charges", "method": {"name": "r²SCAN, with Bader's analysis of the density", "program": "our DFT code", "known_error": "In our tests on over 100 crystals, our DFT code's and VASP's mean charges of an element differed by 0.01 e in the median, and by about 0.3 e at most, in perchlorates, where our DFT code's match a calculation with all the electrons."}, "notes": ["Sites are numbered by element in the order of the structure's list, and are given only where an element's atoms differ by 0.05 e or more.", "A Bader charge is not an oxidation state: in a salt it's usually smaller, and in an alloy it also counts how the atoms share the space.", "Our own script averages the atoms' charges, and gives any maximum of the density on a bond between two like atoms of a non-metal or metalloid to those atoms.", "The remaining notes are on the crystal's structure and ground state.", "The gap in r²SCAN is typically 20 to 30% too narrow, by our tests."], "values": {"mean_charges_e": {"Ba": 1.72, "Cd": 1.5, "P": 3.88, "O": -1.56}, "charges_of_unlike_sites_e": {"O1": -1.53, "O2": -1.61, "O3": -1.56, "O4": -1.54, "O5": -1.6, "O6": -1.53, "O7": -1.53, "O8": -1.61, "O9": -1.53, "O10": -1.53, "O11": -1.54, "O12": -1.61}, "mean_basin_volumes_Å3": {"Ba": 24.5, "Cd": 15.1, "P": 2.9, "O": 16.4}}, "structure": {"cell": {"a": 7.247, "b": 9.256, "c": 16.575, "beta": 115.21}, "sites": [["Ba", "4e", 0.1485, 0.1084, 0.1331], ["Cd", "4e", 0.3463, 0.7311, 0.8424], ["P", "4e", 0.0831, 0.1009, 0.3232], ["P", "4e", 0.2786, 0.7494, 0.0404], ["P", "4e", 0.3096, 0.5193, 0.1736], ["P", "4e", 0.3123, 0.1639, 0.9415], ["O", "4e", 0.0212, 0.7065, 0.2505], ["O", "4e", 0.0751, 0.5077, 0.1556], ["O", "4e", 0.1414, 0.6547, 0.5623], ["O", "4e", 0.1856, 0.0451, 0.8864], ["O", "4e", 0.1991, 0.1814, 0.4161], ["O", "4e", 0.2148, 0.7219, 0.9434], ["O", "4e", 0.2277, 0.0019, 0.3074], ["O", "4e", 0.2997, 0.5937, 0.0851], ["O", "4e", 0.3753, 0.1326, 0.6713], ["O", "4e", 0.3922, 0.1551, 0.0409], ["O", "4e", 0.4258, 0.6096, 0.2539], ["O", "4e", 0.4954, 0.1886, 0.9122]], "relaxed_in": "r²SCAN", "starting_structure": "a calculated one from the Materials Project"}, "ground_state": {"method": "r²SCAN", "program": "our DFT code", "energy_above_hull_meV_per_atom": 0, "magnetic_order": "none"}, "run_times": {"this_property": ["Our DFT code, r²SCAN single point with Bader charges (72 atoms, 40 k-points): 2.3 min on 16 vCPUs (Intel Xeon)."]}}